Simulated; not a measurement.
{"formula": "NbAu2", "space_group": "P6/mmm", "property": "core-level shift in X-ray photoemission", "of": {"line": "Au 4f", "reference": "gold, in space group 225"}, "method": {"name": "r²SCAN without spin–orbit coupling, with a core electron lifted to the Fermi level on one atom in a supercell of 36 atoms, and the valence electrons relaxed (ΔSCF). Our own script subtracts the reference crystal's result", "program": "VASP 6.6.1", "known_error": "In our tests on 43 lines of metals it missed the measured shifts by 0.3 eV on average, and Pd's and Pt's in intermetallics were about 0.6 too high."}, "notes": ["A positive shift is a higher binding energy than the reference's. The initial-state part is from the level's depth in the ground state, and the screening part is positive where the hole is screened less well than in the reference. Satellites, vibrations and surfaces are left out.", "The level's depth is from the crystal's own cell, and the screening part from two runs of the supercell with the same settings, with the hole and without. There the hole's atom is a species of its own, and the others may have softer PAW files.", "The reference was calculated at its measured structure."], "caution": "The crystal's structure or ground state is in some doubt; see the notes after the results.", "values": {"binding_energy_from_the_fermi_level_eV": 84.88, "binding_energy_shift_eV": 0.88, "initial_state_part_eV": 0.95, "screening_part_eV": -0.07, "counted_from": "the Fermi level", "reference_counted_from": "the Fermi level"}, "structure": {"cell": {"a": 4.662, "c": 2.743}, "sites": [["Nb", "1a", 0, 0, 0], ["Au", "2d", "1/3", "2/3", 0.5]], "relaxed_in": "r²SCAN", "starting_structure": "a measured one from the Crystallography Open Database"}, "ground_state": {"method": "r²SCAN", "program": "our DFT code", "energy_above_hull_meV_per_atom": 0, "magnetic_order": "none"}, "notes_on_the_results": {"notes": ["The remaining notes are on the crystal's structure and ground state.", "Learned potentials relaxed some other structures of this formula and put them higher, and DFT didn't calculate them, so one may still be lower."]}, "run_times": {"this_property": ["VASP, r²SCAN ground state with its core levels, 2 runs: 14 s (1 atom, 23×23×23 k-mesh) and 45 s (3 atoms, 4,704 k-points) on 16 vCPUs (AMD EPYC).", "VASP, r²SCAN ΔSCF core-level binding energy from a ground state and a core-hole run, 2 runs (4×4×4 k-mesh): 2.1 min (27 atoms) and 13 min (36 atoms) on 16 vCPUs (AMD EPYC).", "Together these used 4.4 vCPU-hours.", "Its runs, timed or not, include those on its reference."]}}